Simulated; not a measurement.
{"formula": "MoCo2Zn2", "space_group": "Cmmm", "property": "magnetic ground state among collinear orders", "method": {"name": "r²SCAN", "program": "dft", "known_error": "On metals of V to Ni other than oxides and halides in our tests, it told rightly whether a magnet has a net moment or is an antiferromagnet in 82 of 96, made strong magnets' net moments 14% too large on average, and gave moments to 13 of 22 that have no magnetic order. Its competing phases and elements may have used any of our builds. Put on one zero, their energies agreed within 0.13 meV per atom in nine of ten, but about one magnetic run in fifty ended in another state."}, "notes": ["The moments are spins alone, and a site's is that within a sphere whose radius is about 0.4 of its atom's shortest bond.", "r²SCAN puts the magnetic metals Cr, Fe and Co too low in energy beside many of their compounds, so one that has been made can seem unstable, most of all where that element is among its competing phases.", "Plain r²SCAN's moments in the antiferromagnetic metals that we tested were about right where the measured ones are large, but 1 to 2 μB too high where those are about 2 μB or less. Plain r²SCAN also gives moments, small or large, to many metals that have no magnetic order."], "caution": "Some of these results are doubtful; see the notes after them.", "structure": {"cell": {"a": 2.71, "b": 17.982, "c": 2.74}, "sites": [["Mo", "2a", 0, 0, 0], ["Co", "4j", 0, 0.4041, 0.5], ["Zn", "4i", 0, 0.1862, 0]], "relaxed_in": "r²SCAN", "starting_structure": "a calculated one from the Alexandria database"}, "values": {"magnetic_order": "antiferromagnetic", "kind_of_order_is_decided_in_this_method": true, "net_moment_μB_per_formula_unit": 0.0, "site_moments_μB": {"Co": [1.43, -1.43]}, "list_of_orders": [{"order": "the ground state's order (spins opposed in all of the Co–Co pairs at 2.71 Å, all at 2.74 Å and all at 3.45 Å)", "energy_meV_per_magnetic_atom": -140}, {"order": "spins opposed in all of the Co–Co pairs at 2.71 Å, all at 2.74 Å and none at 3.45 Å", "energy_meV_per_magnetic_atom": -94}, {"order": "spins opposed in none of the Co–Co pairs at 2.71 Å, all at 2.74 Å and all at 3.45 Å", "energy_meV_per_magnetic_atom": -69}, {"order": "spins opposed in none of the Co–Co pairs at 2.71 Å, all at 2.74 Å and none at 3.45 Å", "energy_meV_per_magnetic_atom": -24}, {"order": "no moments", "energy_meV_per_magnetic_atom": 0}]}, "ground_state": {"method": "r²SCAN", "program": "dft", "energy_above_hull_meV_per_atom": 127}, "notes_on_the_results": {"notes": ["By their coarse meshes of k-points, the list's energies can be several meV off.", "Spins are opposed in all of the Co–Co pairs at 2.71 Å and in all at 2.74 Å.", "This is the lowest state found from 21 collinear starts. The list's distances and energies, per Co, are from rougher runs with fewer k-points, on one structure close to the final one. With the two compared states relaxed and with the full k-points, this state lies 114 meV per Co below the state without moments. The list leaves out further states, from −21 up."]}}